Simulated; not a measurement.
{"formula": "MnGeS4", "space_group": "C2/m", "property": "band gap", "method": {"name": "HSE06, without phonons or spin–orbit coupling", "program": "dft", "known_error": "In our tests on 44 magnetic insulators of 3d metals, HSE06 missed the measured gap, mostly an edge of absorption, by 0.7 eV on average, and was usually too wide."}, "notes": ["Whether the gap is direct is judged in the zone of the magnetic cell, which is twice as large as the crystal's primitive cell and folds its bands.", "HSE06 can hold up moments and open a false gap in a compound that is really a metal, as many with one d electron or a mixed valence are.", "The remaining notes are on the crystal's structure and ground state.", "r²SCAN+rVV10 can choose the wrong magnetic order, or give one to a crystal that really has none."], "values": {"band_gap_eV": 0.92, "gap_type": "indirect", "least_direct_gap_eV": 1.37}, "structure": {"cell": {"a": 12.874, "b": 3.387, "c": 5.877, "beta": 116.56}, "sites": [["Mn", "2a", 0, 0, 0], ["Ge", "2d", 0, 0.5, 0.5], ["S", "4i", 0.1171, 0, 0.4422], ["S", "4i", 0.3849, 0, 0.0488]], "relaxed_in": "r²SCAN+rVV10", "starting_structure": "a calculated one from the Alexandria database"}, "ground_state": {"method": "r²SCAN+rVV10", "program": "dft", "energy_above_hull_meV_per_atom": 58, "band_gap_eV": 0.38, "magnetic_order": "antiferromagnetic"}, "run_times": {"this_property": ["HSE06 single point with band energies, 2 runs (12 atoms, 36 k-points, bands at 8 k-points, spin-polarised): 27 to 28 s each on 16 vCPUs (AMD EPYC).", "PBEsol+U single point, 6 runs (12 atoms, 24 k-points, spin-polarised): 5 to 14 s each on 4 vCPUs (AMD EPYC), summing to 50 s.", "PBEsol+U search for the lowest filling of the orbitals (12 atoms, 24 k-points, spin-polarised, light settings): 12 s on 4 vCPUs (AMD EPYC).", "Together these used 19 vCPU-minutes."]}}